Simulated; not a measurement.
{"formula": "NaBaBi", "space_group": "P-62m", "property": "Seebeck coefficient against doping and temperature", "of": {"carriers": "electrons"}, "method": {"name": "Boltzmann equation at a constant relaxation time, on HSE06's bands with spin–orbit coupling, as our own script fitted them to its levels and r²SCAN's", "program": "The DFT code and BoltzTraP2 26.3.1", "known_error": "In our tests on 16 doped crystals with gaps under 1 eV in r²SCAN, it missed 66 measured coefficients by 20 μV/K in the median, and nine in ten by under 70."}, "notes": ["Each mass is that of one parabolic band with as many electrons and the same conductivity or Seebeck coefficient. Those are of the electrons alone, and count the undoped crystal's own among them.", "The values without an axis are for grains of all orientations side by side.", "While one sign of carrier conducts, the coefficient depends on how the relaxation time changes with energy, and not on its length. The second set of values has scattering in proportion to the density of states, which in doped crystals missed measurements by more, nearly always falling short, and sometimes had the wrong sign.", "Doping only moves the Fermi level in the static crystal's bands, which is crude at 10²¹ per cm³. Phonon drag and polarons are left out, and whether the crystal can be so doped or so heated isn't calculated.", "The remaining notes are on the crystal's structure and ground state.", "The ground state's two gaps alone don't show whether spin–orbit coupling has inverted the bands.", "Without spin–orbit coupling, the gap in r²SCAN+rVV10 of a compound of Pb, Bi or Po can be far wider than the real one, as it is in PbTe and Bi₂Te₃.", "With spin–orbit coupling a gap in r²SCAN+rVV10 is usually too narrow, unless the bands are inverted, so it needn't be nearer the real one than the gap without."], "caution": "Some of these results are doubtful; see the notes after them.", "structure": {"cell": {"a": 8.6, "c": 5.125}, "sites": [["Na", "3f", 0.2404, 0, 0], ["Ba", "3g", 0.5811, 0, 0.5], ["Bi", "1b", 0, 0, 0.5], ["Bi", "2c", "1/3", "2/3", 0]], "relaxed_in": "r²SCAN+rVV10", "starting_structure": "a measured one from the Crystallography Open Database"}, "values": {"net_doping_per_cm3": [1e+18, 1e+19, 1e+20, 1e+21], "seebeck_coefficient_microvolt_per_K": {"300 K": [-174, -58, -52, null], "600 K": [-270, -118, -89, null], "900 K": [-276, -189, -123, null]}, "seebeck_coefficient_with_scattering_by_density_of_states_microvolt_per_K": {"300 K": [-116, -20, 15, null], "600 K": [-198, -44, 47, null], "900 K": [-227, -84, 39, null]}, "seebeck_coefficient_by_axis_microvolt_per_K": {"a": {"300 K": [-175, -58, -39, null], "600 K": [-270, -111, -68, null], "900 K": [-290, -172, -99, null]}, "c": {"300 K": [-170, -56, -68, null], "600 K": [-272, -141, -118, null], "900 K": [-240, -234, -157, null]}}, "conductivity_over_relaxation_time_1e18_per_ohm_m_s": {"300 K": [0.32, 2.5, 9.5, null], "600 K": [0.27, 2.1, 9.2, null], "900 K": [0.3, 1.7, 8.6, null]}, "conductivity_over_relaxation_time_by_axis_1e18_per_ohm_m_s": {"a": {"300 K": [0.36, 2.9, 8.1, null], "600 K": [0.3, 2.4, 8.0, null], "900 K": [0.32, 1.8, 7.5, null]}, "c": {"300 K": [0.24, 1.6, 12, null], "600 K": [0.19, 1.5, 12, null], "900 K": [0.25, 1.4, 11, null]}}, "undoped_seebeck_coefficient_microvolt_per_K": {"300 K": -474, "600 K": -300, "900 K": -226}, "undoped_seebeck_coefficient_with_scattering_by_density_of_states_microvolt_per_K": {"300 K": -771, "600 K": -405, "900 K": -268}, "undoped_seebeck_coefficient_by_axis_microvolt_per_K": {"a": {"300 K": -721, "600 K": -404, "900 K": -287}, "c": {"300 K": -16, "600 K": -73, "900 K": -98}}, "undoped_conductivity_over_relaxation_time_1e18_per_ohm_m_s": {"300 K": 7.2e-05, "600 K": 0.022, "900 K": 0.19}, "undoped_conductivity_over_relaxation_time_by_axis_1e18_per_ohm_m_s": {"a": {"300 K": 7.1e-05, "600 K": 0.022, "900 K": 0.19}, "c": {"300 K": 7.6e-05, "600 K": 0.02, "900 K": 0.18}}, "undoped_carriers_of_each_sign_per_cm3": {"300 K": 160000000000000.0, "600 K": 6.6e+16, "900 K": 8e+17}, "fermi_level_above_the_conduction_band_bottom_eV": {"300 K": [0.03, 0.18, 0.42, null], "600 K": [-0.02, 0.15, 0.4, null], "900 K": [-0.08, 0.09, 0.36, null]}, "conductivity_mass_in_electron_masses": {"300 K": [0.088, 0.12, 0.3, null], "600 K": [0.11, 0.13, 0.3, null], "900 K": [0.14, 0.17, 0.33, null]}, "seebeck_mass_in_electron_masses": {"300 K": [0.076, 0.091, 0.37, null], "600 K": [0.087, 0.1, 0.34, null], "900 K": [0.12, 0.14, 0.33, null]}, "highest_power_factor_over_relaxation_time_1e10_W_per_m_K2_s": {"300 K": 2.8, "600 K": 9.0, "900 K": 16}, "doping_at_that_power_factor_per_cm3": {"300 K": 2e+20, "600 K": 2e+20, "900 K": 3e+20}, "seebeck_coefficient_at_that_power_factor_microvolt_per_K": {"300 K": -44, "600 K": -75, "900 K": -98}, "with_a_coefficient_of_at_least_100_microvolt_per_K": {"highest_power_factor_over_relaxation_time_1e10_W_per_m_K2_s": {"300 K": 1.0, "600 K": 2.9, "900 K": 16}, "doping_at_that_power_factor_per_cm3": {"300 K": 3e+18, "600 K": 8e+18, "900 K": 2e+20}, "seebeck_coefficient_at_that_power_factor_microvolt_per_K": {"300 K": -114, "600 K": -130, "900 K": -100}}, "gap_of_these_bands_eV": 0.47}, "ground_state": {"method": "r²SCAN+rVV10", "program": "dft", "energy_above_hull_meV_per_atom": 0, "magnetic_order": "none"}, "notes_on_the_results": {"notes": ["The bands are r²SCAN's, corrected by a fit to HSE06's own levels at 36 k-points. Near the edges the fit misses a point that is left out of it by about 5 meV, on average.", "The bands have a gap of 0.47 eV, against a gap of 0.55 eV in r²SCAN with spin–orbit coupling. HSE06 was made self-consistent on a thin k-mesh, which can widen a narrow gap by about 0.05 eV.", "Within 0.3 eV of their bottom, the conduction bands have minima at Γ (one valley).", "The sums count the calculated bands' states within 1.2 eV of the band edges, with BoltzTraP2's limit on the Fermi function's argument (fd._FD_XMAX) set to 60. For the second set, our script finds the mean squared velocity at each energy in bins of 0.005 meV, on up to eight randomly shifted k-meshes.", "BoltzTraP2 interpolated the bands from 69 k-points that symmetry leaves distinct, and misses further points near the edges by about 3 meV. As a check, the sums were repeated with those further points in the interpolation, with other random shifts. That changes the given tables of Seebeck coefficients and conductivities by 4% or less, with a coefficient's size taken as at least 86 μV/K and at most 500.", "The undoped crystal's own electrons and holes change the coefficient by 10 μV/K or more up to 10¹⁸ per cm³ at 900 K, and the second set's often at heavier doping and lower temperature too. Those values hang on the gap, and on giving electrons and holes the same relaxation time.", "The undoped values hang on the gap, and the coefficient above all on the assumption that electrons and holes have the same relaxation time. At 300 and 600 K they hold only for a perfect crystal, since a real one's defects can outnumber so few carriers.", "A null Seebeck coefficient at one doping is where the Fermi level would lie over 0.5 eV beyond the gap, which wasn't calculated.", "The highest power factor is sought among the dopings of 10¹⁷ to 10²¹ per cm³ that give the coefficient the carriers' own sign, and leave the Fermi level within 0.5 eV of the gap. At 300, 600 and 900 K its coefficient is under 100 μV/K in size, so the carriers' own conduction of heat would leave a poor thermoelectric."]}, "run_times": {"this_property": ["r²SCAN single point, 2 runs (9 atoms): 10 s (45 k-points) and 18 s (200 k-points) on 4 vCPUs (AMD EPYC).", "r²SCAN single point with band energies (9 atoms, 96 k-points, bands at 72 k-points): 14 s on 16 vCPUs (AMD EPYC).", "r²SCAN single point with band energies (9 atoms, 96 k-points, bands at 3 k-points): 15 s on 4 vCPUs (AMD EPYC).", "r²SCAN+SOC single point with band energies, 6 runs (9 atoms, 96 k-points): from 10 s (bands at 6 k-points) to 35 s (bands at 18 k-points) on 16 vCPUs, summing to 2.4 min.", "Gaussian-process model of a hybrid's correction to the bands, 3 runs: 1 s each on 4 vCPUs (AMD EPYC), summing to 3 s.", "HSE06+SOC single point with band energies, 2 runs (9 atoms, 16 k-points, light settings): 2.9 min (bands at 12 k-points) and 10 min (bands at 18 k-points) on 16 vCPUs.", "BoltzTraP2, band interpolation and Boltzmann transport, 2 runs (9 atoms, 14 bands): 33 s (69 irreducible k-points) and 38 s (93 irreducible k-points) on 4 vCPUs (AMD EPYC).", "BoltzTraP2, band interpolation and search for valleys (9 atoms, 14 bands, 69 irreducible k-points): 5 s on 4 vCPUs (AMD EPYC).", "Together these used 4.3 vCPU-hours."]}}